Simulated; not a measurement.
{"formula": "Cs2Pt3O8", "space_group": "C2/m", "property": "electric field gradients and quadrupole couplings", "method": {"name": "r²SCAN", "program": "dft", "known_error": "In our tests on 74 crystals, none a known magnet or with a U, 83 quadrupole couplings lay typically 10% from the measured ones, but small ones can be far off, and in four salts with nearly degenerate d orbitals Fe's Mössbauer splittings were mostly 1.6 to 3 times too large."}, "notes": ["The gradients are for atoms at rest. Vzz is the tensor's principal value of largest size. A coupling is the size of eQVzz/h, for the isotope's tabulated quadrupole moment Q (Stone, IAEA, INDC(NDS)-0833, 2021). A site's number counts its element's sites in the structure's order.", "Spin–orbit coupling is left out, which can move the gradients at and beside Pt. In our tests it moved some heavy elements' by next to nothing, and Bi's in Bi₂Se₃ by over half.", "The gradients are those of the magnetic state, whose order, uneven filling of the orbitals or slight distortion can give a site a gradient or an asymmetry that the structure's symmetry forbids. Where it makes a site's atoms differ, the largest is given. An NQR line leaves out the hyperfine field of that order, which would split it.", "The remaining notes are on the crystal's structure and ground state.", "Without a U, r²SCAN can turn an insulating oxide or halide with moments into a metal.", "r²SCAN can give a metal moments that are too large, or that the real one lacks, and can choose the wrong order."], "caution": "Some of these results are doubtful; see the notes after them.", "structure": {"cell": {"a": 14.183, "b": 6.243, "c": 5.319, "beta": 107.57}, "sites": [["Cs", "4i", 0.2711, 0, 0.8126], ["Pt", "2a", 0, 0, 0], ["Pt", "4h", 0, 0.2554, 0.5], ["O", "4i", 0.074, 0, 0.3944], ["O", "4i", 0.4209, 0, 0.5535], ["O", "8j", 0.0751, 0.2224, 0.8772]], "relaxed_in": "r²SCAN", "starting_structure": "a calculated one from the Alexandria database"}, "values": {"sites": {"Cs": {"Vzz_1e21_V_per_m2": -20.1, "asymmetry": 0.17, "isotope": "133Cs", "quadrupole_coupling_size_MHz": 1.67, "highest_NQR_line_MHz": 0.357}, "Pt1": {"Vzz_1e21_V_per_m2": null}, "Pt2": {"Vzz_1e21_V_per_m2": null}, "O1": {"Vzz_1e21_V_per_m2": -7.22, "asymmetry": 0.31, "Vzz_axis": "at 68° to its shortest bond (to Pt)", "isotope": "17O", "quadrupole_coupling_size_MHz": 4.47, "highest_NQR_line_MHz": 1.32}, "O2": {"Vzz_1e21_V_per_m2": -12.7, "asymmetry": 0.69, "Vzz_axis": "at 88° to its shortest bond (to Pt)", "isotope": "17O", "quadrupole_coupling_size_MHz": 7.88, "highest_NQR_line_MHz": 2.19}, "O3": {"Vzz_1e21_V_per_m2": -9.68, "asymmetry": 0.88, "Vzz_axis": "at 89° to its shortest bond (to Pt)", "isotope": "17O", "quadrupole_coupling_size_MHz": 5.99, "highest_NQR_line_MHz": 1.62}}}, "ground_state": {"method": "r²SCAN", "program": "dft", "energy_above_hull_meV_per_atom": 0, "magnetic_order": "antiferromagnetic", "kind_of_order_is_decided_in_this_method": false}, "notes_on_the_results": {"notes": ["In 10²¹ V/m², Vzz comes out as +11.3 (asymmetry 0.04) at Pt1 and −13.9 (asymmetry 0.02) at Pt2. That isn't given as a value, since it's what is left of large parts that cancel, on which our codes have disagreed.", "By Löwdin's projections, O1's p orbital along the axis of Vzz holds 1.72 electrons, and the two across it 1.57 each on average; O2's p orbital along the axis of Vzz holds 1.78 electrons, and the two across it 1.50 each on average; O3's p orbital along the axis of Vzz holds 1.74 electrons, and the two across it 1.54 each on average. These counts move charge from anions to cations, so they compare only between sites with like neighbours, and to about 0.03 electron. In our tests such counts followed large changes of a gradient, but not always those of about 10%.", "At Cs, a coarser mesh of k-points may change the gradient by up to a quarter, or by 0.04 × 10²¹ V/m² where it is small.", "Where the asymmetry is near 1, Vzz's sign and axis say little.", "The remaining notes are on the crystal's structure and ground state.", "The magnetic order is undecided, since the lowest states are too close to rank with confidence."]}, "run_times": {"this_property": ["r²SCAN single point with electric field gradients, 2 runs (26 atoms, spin-polarised): 49 s (120 k-points) and 58 s (240 k-points) on 16 vCPUs (Intel Xeon).", "r²SCAN single point (26 atoms, 200 k-points, spin-polarised): 88 s on 16 vCPUs (Intel Xeon).", "Together these used 52 vCPU-minutes."]}}